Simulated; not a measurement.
{"formula": "C18H6Mg3O12", "space_group": "R-3", "property": "electric field gradients and quadrupole couplings", "method": {"name": "r²SCAN+rVV10", "program": "dft", "known_error": "In our tests on 74 crystals, 83 quadrupole couplings of various elements lay typically 10% from the measured ones, and within 25% four times in five, though small ones can be far off."}, "notes": ["The gradients are for atoms at rest. Vzz is the tensor's principal value of largest size. A coupling is the size of eQVzz/h, for the isotope's tabulated quadrupole moment Q (Stone, IAEA, INDC(NDS)-0833, 2021). A site's number counts its element's sites in the structure's order.", "Our tests had no ²H. Where water or a CH₃, NH₃ or NH₄ group turns, a measured coupling is an average, and can be far smaller.", "The remaining notes are on the crystal's structure and ground state.", "The gap in r²SCAN+rVV10 is typically 20 to 30% too narrow, by our tests."], "values": {"sites": {"Mg1": {"Vzz_1e21_V_per_m2": -0.32, "asymmetry": 0.01, "Vzz_axis": "along c", "isotope": "25Mg", "quadrupole_coupling_size_MHz": 1.54, "highest_NQR_line_MHz": 0.461}, "Mg2": {"Vzz_1e21_V_per_m2": 0.27, "asymmetry": 0.0, "Vzz_axis": "along c", "isotope": "25Mg", "quadrupole_coupling_size_MHz": 1.28, "highest_NQR_line_MHz": 0.384}, "H": {"Vzz_1e21_V_per_m2": 2.75, "asymmetry": 0.02, "isotope": "2H", "quadrupole_coupling_size_MHz": 0.19, "highest_NQR_line_MHz": 0.144}, "C1": {"Vzz_1e21_V_per_m2": 3.94, "asymmetry": 0.07}, "C2": {"Vzz_1e21_V_per_m2": 2.25, "asymmetry": 0.48}, "C3": {"Vzz_1e21_V_per_m2": 3.92, "asymmetry": 0.46}, "O1": {"Vzz_1e21_V_per_m2": -14.5, "asymmetry": 0.43, "isotope": "17O", "quadrupole_coupling_size_MHz": 9.0, "highest_NQR_line_MHz": 2.61}, "O2": {"Vzz_1e21_V_per_m2": -13.8, "asymmetry": 0.73, "isotope": "17O", "quadrupole_coupling_size_MHz": 8.57, "highest_NQR_line_MHz": 2.37}}}, "structure": {"cell": {"a": 8.488, "c": 17.841}, "sites": [["Mg", "3a", 0, 0, 0], ["Mg", "6c", 0, 0, 0.1619], ["H", "18f", 0.0038, 0.2934, 0.41], ["C", "18f", 0.0017, 0.1649, 0.4059], ["C", "18f", 0.0022, 0.1653, 0.5938], ["C", "18f", 0.0021, 0.3294, 0.9123], ["O", "18f", 0.0024, 0.2, 0.2197], ["O", "18f", 0.0034, 0.1815, 0.9233]], "relaxed_in": "r²SCAN+rVV10", "starting_structure": "a measured one from the Crystallography Open Database"}, "ground_state": {"method": "r²SCAN+rVV10", "program": "dft", "energy_above_hull_meV_per_atom": 174, "magnetic_order": "none"}, "notes_on_the_results": {"notes": ["The remaining notes are on the crystal's structure and ground state.", "The crystal's relaxation began in space group P-1 with 39 atoms in the primitive cell, and ended within 0.03 Å of the higher symmetry of space group R-3."]}, "run_times": {"this_property": ["r²SCAN+rVV10 single point with electric field gradients (39 atoms, 5×5×5 k-mesh): 18 s on 16 vCPUs (AMD EPYC)."]}}